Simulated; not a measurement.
{"property": "capture of carriers at a defect's level", "host": "wurtzite GaN", "formula": "GaN", "space_group": "P6_3mc", "defect": "F on a site of N next to Mg on a site of Ga", "symbol": "F_N–Mg_Ga", "level": "(0/-1)", "series": ["Capture at the levels of F_N–Mg_Ga in wurtzite GaN", "Capture at the (0/-1) level of F_N in wurtzite GaN, alone and with a neighbouring defect", "Capture at the (0/-1) level of Mg_Ga in wurtzite GaN, alone and with a neighbouring defect"], "method": "Every value is calculated by DFT, and not measured, in our plane-wave PAW DFT code. Each is under its method's name: the screened hybrid HSE06; DD-r²SCAN, which is r²SCAN with a share of 1/ε∞ = 0.184 of unscreened exact exchange; the middle-range hybrid HISS; or plain r²SCAN, whose gap is too narrow. The cell has 156 sites, on r²SCAN's lattice, with one mean-value k-point and smooth cutoffs centred on 510 eV (HSE06 and HISS) and 570 eV (DD-r²SCAN and r²SCAN). Each charge's start came from a search of many sites, shapes and spins in r²SCAN and HSE06, on an earlier build. HSE06 relaxed those starts. To find two states that a downhill path joins, one charge's structure is then given the other charge and relaxed. Each method relaxed both states at those spins, and followed each along the line through the minima, with closed shells kept unpolarised. Lower electronic states were searched for at both minima's structures, and not at the other points. The points take a looser SCF tolerance than the default, which moved a test's energy by under 0.2 meV. Where the carrier leaves its orbital on the defect, the difference of the two curves is extended as a straight line. Levels have Kumagai and Oba's correction (Phys. Rev. B 89, 195205), and count from that method's own band edges. The ions beyond the cell are added, as a second vibration that a point charge displaces, to the relaxation energies, Huang–Rhys factors, light, barriers and cross-sections. Cross-sections follow Alkauskas, Yan and Van de Walle (Phys. Rev. B 90, 075202), on each method's anharmonic curves. All take HSE06's electron–phonon coupling with the bands within 26 meV of the edge, uncorrected for the cell's charge, and a point charge's Sommerfeld factor at HSE06's harmonic mean mass. That analysis is by our own code. There is no spin–orbit coupling, dispersion term, vibrational entropy or narrowing of the gap by vibrations.", "lab_check": {"result": "This kind missed most of the marks that were set before it was compared with measurements. Only its levels passed. The figures are HSE06's, mostly for Si, Ge and GaN, and no gate oxide or silicon nitride was checked.", "levels": "Passed in HSE06 and DD-r²SCAN, and missed in the other two. 55 of 57 were found, and missed by 0.13 eV on average (10% of the gap), and by up to 0.67. DD-r²SCAN's missed by 0.13, HISS's by 0.18 and r²SCAN's by 0.28. Differences within a host missed by 0.14 eV, which is 90% of their mean size, though those over 0.2 eV had the right sign in 93% of pairs. The only three in oxides (Ga₂O₃ and ZnO) were all about 0.4 eV too shallow (34 to 71% of their depth). HSE06's gaps of GaN and AlN are 8% too narrow, and the other hybrids' 5 to 16% too wide. Oxides' gaps may be further off.", "relaxation_energies": "Missed. 20 were too large by 0.17 eV on average (53% of the measured mean), as an offset and not a factor, and the other hybrids' were larger still. In GaN about 0.07 eV of that comes from how the measured ones are defined. Changes within a host were good to 28%, and those over 0.1 eV had the right sign in 96% of pairs. Ten phonon energies were 37% too low, largely as they leave out the ions beyond the cell.", "light": "Missed. All 16 energies were too low, by 0.45 eV on average (17%; DD-r²SCAN's missed by 12% and HISS's by 11%) and by up to 1.3 in ZnO, though changes over 0.2 eV within a host all had the right sign. Ten widths in GaN were within 11% on average, but their order was unreliable.", "cross_sections": "Missed badly. 30 of 44 got a value. The 16 that release under three times their relaxation energy were off by a median factor of 10, and by up to 10⁵. The other 14 were off by a median factor of about 6,000, and by up to 10¹⁰ or more, nearly all too low, as were all 7 at attractive centres.", "barriers": "Missed. The cross-sections' own had a value for only 11, which missed by 0.02 eV on average, or as much as their size. Of the 16 classical barriers on the curves, 8 were under 0.1 eV, and the rest were 0.12 to 2.3 eV. So a high barrier or a small cross-section here doesn't show that the real capture is slow."}, "known_error": "A random sample, of 69 levels of 25 defects, was repeated in HSE06 in a cell about twice as large, at one k-point. In gaps over 2 eV the levels moved by 0.3% of the gap on average, the relaxation energies by 1.5% of their mean and the barriers by 5% of theirs. In narrower gaps those were 1.3%, 7% and 27%, the last mostly in a few cases. Cross-sections typically moved under twofold, but at worst by over 10⁵ (in Ge). By the later, fuller set of those repeats, about one in nine distances between the minima, and one in seven Huang–Rhys factors, moved by 10% or more. Searching 26 crossings in all coordinates changed their barriers by about 20% of their mean, and lowered 5 by over 0.1 eV. In a small cell, VASP's HSE06 repeated 172 sums of the two relaxation energies to 0.3% of their mean in the wider gaps, and to 0.5% in the narrower. In one more it ended in another electronic state, and was 55% higher. A barrier that rests on an extended curve is rough. Searching 61 defects again, with three times the random moves, found a lower state at 7 of their 183 stable charges (4%).", "definitions": "Q is the mass-weighted distance along the straight line from the higher charge's minimum (x = 0) to the lower's (x = 1). A charge's relaxation energy is its energy at the other's structure above its own minimum. Its phonon energy is from the cell's curvature along Q about that minimum, and its Huang–Rhys factor counts the phonons in its relaxation. A barrier on the curves is the least classical energy at which the two states meet, with the carrier at its band's edge. Tunnelling or a crossing off the line can make a real activation energy far lower, and a repulsive centre's field adds to it. Marcus's is (released − λ)²/4λ, for the mean relaxation energy λ, where the two are within twofold. A capture is inverted if it releases more than the final charge's relaxation energy. Light's energies are vertical ones, between the level and that band's edge. They're given where they lie in the gap and both charges keep the carrier on the defect, and don't show that it glows. A width is at half height, for a Gaussian. It takes one vibration along the line for all those in the cell, and so is narrower than they would give wherever soft and stiff ones both take part. A cross-section is for direct capture by many phonons alone, into one final structure, and is the coefficient over √(3kT/m), with the density-of-states mass. It leaves out capture through excited or hydrogen-like states, other vibrations, Auger capture and light, so a real one can be far larger. The carrier is taken to be in its band, though many oxides trap holes by themselves. A host's atom between the sites, with an empty site beside it, has sometimes just swung aside by about 1 Å, with its bonds whole. A small v is a vacancy.", "notes_with_values_in_HSE06_unless_they_name_another_method": ["Some of these results are doubtful; see the notes after them."], "band_gap_eV": {"HSE06": 3.21, "DD-r²SCAN": 3.69, "HISS": 4.06, "r²SCAN": 2.36}, "level_above_valence_band_eV": {"HSE06": 2.84, "DD-r²SCAN": 3.12, "HISS": 3.35, "r²SCAN": 2.26}, "distance_between_the_minima_u½Å": {"HSE06": 5.08, "DD-r²SCAN": 5.19, "HISS": 5.27, "r²SCAN": 5.17}, "longest_move_of_an_atom_Å": {"HSE06": 0.49, "DD-r²SCAN": 0.48, "HISS": 0.49, "r²SCAN": 0.49}, "part_of_each_relaxation_energy_from_ions_beyond_the_cell_eV": 0.14, "states": [{"charge": 0, "net_spin_μB": 1, "structure_in_HSE06": "One F lies 0.65 Å from a 4-fold site of N, with 1 Mg at 1.99 Å and 2 Ga at 2.02 to 2.03 Å. One Mg lies on a 4-fold site of Ga, with 1 F at 1.99 Å and 3 N at 2.01 to 2.02 Å. Those two atoms are 1.99 Å apart.", "relaxation_energy_eV": {"HSE06": 1.33, "DD-r²SCAN": 1.39, "HISS": 1.51, "r²SCAN": 1.26}, "phonon_energy_meV": {"HSE06": 19, "DD-r²SCAN": 19, "HISS": 20, "r²SCAN": 18}, "Huang_Rhys_factor": {"HSE06": 65.0, "DD-r²SCAN": 66.0, "HISS": 69.0, "r²SCAN": 63.0}}, {"charge": -1, "net_spin_μB": 0, "structure_in_HSE06": "One F lies between the sites, with 2 Ga at 1.89 to 2.21 Å and 1 Mg at 1.92 Å. One Mg lies on a 4-fold site of Ga, with 1 F at 1.92 Å and 3 N at 2.01 to 2.03 Å. A 4-fold site of N is empty, 1.05 Å from the F and 2.05 Å from the Mg. Those two atoms are 1.92 Å apart.", "relaxation_is_a_rough_one_from_an_extended_curve_in": "HSE06, DD-r²SCAN and r²SCAN", "relaxation_energy_eV": {"HSE06": 1.04, "DD-r²SCAN": 1.09, "HISS": 1.16, "r²SCAN": 0.92}, "phonon_energy_meV": {"HSE06": 24, "DD-r²SCAN": 24, "HISS": 24, "r²SCAN": 23}, "Huang_Rhys_factor": {"HSE06": 40.0, "DD-r²SCAN": 42.0, "HISS": 44.0, "r²SCAN": 36.0}}], "electron_capture": {"reaction": "F_N–Mg_Ga(0) + e⁻ → F_N–Mg_Ga(-1)", "centre": "neutral", "energy_released_eV": {"HSE06": 0.37, "DD-r²SCAN": 0.57, "HISS": 0.71, "r²SCAN": 0.1}, "barrier_on_the_curves_eV": {"HISS": 0.08}, "Marcus's_barrier_eV": {"HSE06": 0.14, "DD-r²SCAN": 0.09, "HISS": 0.07, "r²SCAN": 0.22}, "absorbed_light_that_frees_the_carrier_eV": {"HSE06": 1.71, "DD-r²SCAN": 1.96, "HISS": 2.22, "r²SCAN": 1.36}, "direct_multiphonon_cross_section_at_300_K_cm²": {"HSE06": 8.6e-16, "DD-r²SCAN": 1.2e-14, "HISS": 2.5e-14, "r²SCAN": 1.1e-17}, "its_range_among_the_hybrids_in_decades": 1.5, "in_HSE06": {"coupling_eV_per_u½Å": 0.13, "coupling_taken_at": "F_N–Mg_Ga(-1)", "Sommerfeld_factor_at_300_K": 1.0, "coefficient_at_300_K_cm³_per_s": 2.2e-08, "cross_section_cm²": {"150 K": 2.1e-17, "450 K": 3.3e-15}, "its_activation_energy_near_300_K_eV": 0.1}}, "hole_capture": {"reaction": "F_N–Mg_Ga(-1) + h⁺ → F_N–Mg_Ga(0)", "centre": "attractive", "energy_released_eV": {"HSE06": 2.84, "DD-r²SCAN": 3.12, "HISS": 3.35, "r²SCAN": 2.26}, "barrier_rests_on_an_extended_curve_in": "HISS and r²SCAN", "Marcus's_barrier_eV": {"HSE06": 0.57, "DD-r²SCAN": 0.71, "HISS": 0.76, "r²SCAN": 0.32}, "emitted_light_eV": {"HSE06": 1.5, "DD-r²SCAN": 1.73, "HISS": 1.84, "r²SCAN": 1.0}, "its_width_at_0_K_eV": {"HSE06": 0.45, "DD-r²SCAN": 0.46, "HISS": 0.47, "r²SCAN": 0.43}, "doubts_on_the_cross_section": "An attractive centre often captures much faster through its hydrogen-like states.", "direct_multiphonon_cross_section_at_300_K_cm²": {"HSE06": 1.5e-20, "DD-r²SCAN": 3.2e-22, "HISS": 1.4e-22, "r²SCAN": 1.4e-17}, "its_range_among_the_hybrids_in_decades": 2.0, "in_HSE06": {"coupling_eV_per_u½Å": 0.029, "coupling_taken_at": "F_N–Mg_Ga(-1)", "Sommerfeld_factor_at_300_K": 12.0, "coefficient_at_300_K_cm³_per_s": 1.5e-13, "cross_section_cm²": {"150 K": 9.1e-22, "450 K": 1.6e-19}, "its_activation_energy_near_300_K_eV": 0.14}}, "agreement_between_methods": {"the_level_lies": {"in the gap's upper half": "HSE06, DD-r²SCAN, HISS and r²SCAN"}, "the_lower_barrier_on_the_curves_is": {"the electron's": "HSE06, DD-r²SCAN, HISS and r²SCAN"}, "the_electron's_capture_is": {"not inverted": "HSE06, DD-r²SCAN, HISS and r²SCAN"}, "the_hole's_capture_is": {"inverted": "HSE06, DD-r²SCAN, HISS and r²SCAN"}, "range_of_λ_among_the_hybrids_as_percent_of_its_mean": 12}, "atoms_in_HSE06": {"orbital_that_takes_the_carrier": "By Löwdin's projections at x = 0.4 and one k-point, which can make like atoms differ, it has 36% on Ga3 (mostly p), 11% on Ga2 (mostly p) and 6% on N9 (mostly p), and 12% on the half of the atoms that is furthest from the defect.", "bonds_and_near_distances_that_change_most_Å_from_0_to_-1": ["Ga2–F1 2.026 → 2.208", "Ga2–N4 1.905 → 2.053", "Ga1–F1 2.020 → 1.888", "Ga3–N8 1.954 → 2.069", "F1–Mg1 1.989 → 1.924", "Ga2–N5 1.899 → 1.962"], "columns": "atom | place at x = 0, in Å from the defect's middle | move to x = 1, in Å | moments at x = 0 and 1, in μB | Bader charges likewise", "nearest_atoms": ["F1 | 0.86 -0.19 -0.47 | -0.28 0.24 -0.31 | 0.09 0.00 | -0.91 -0.90", "Mg1 | -0.86 0.19 0.47 | -0.02 0.03 0.01 | 0.04 0.00 | 1.70 1.70", "N1 | -2.45 -0.82 -0.21 | 0.00 0.02 -0.01 | 0.01 0.00 | -1.82 -1.81", "N2 | -0.80 2.10 -0.20 | -0.04 0.04 0.00 | 0.00 0.00 | -1.80 -1.79", "Ga1 | 0.80 -0.74 -2.41 | -0.03 0.02 -0.08 | 0.03 0.00 | 1.72 1.75", "N3 | -0.78 0.14 2.49 | 0.00 0.00 0.01 | 0.01 0.00 | -1.81 -1.82", "Ga2 | 2.56 0.26 0.53 | -0.21 -0.32 0.00 | 0.04 0.00 | 1.70 1.38", "Ga3 | 0.79 -2.69 0.53 | 0.16 0.25 0.01 | 0.36 0.00 | 1.21 0.96", "N4 | 2.42 2.03 -0.17 | -0.03 -0.14 0.04 | 0.00 0.00 | -1.68 -1.66", "N5 | 3.98 -0.77 -0.18 | 0.03 -0.02 0.00 | 0.01 0.00 | -1.68 -1.68", "N6 | 2.39 0.15 2.42 | 0.01 0.00 0.07 | 0.01 0.00 | -1.68 -1.69", "N7 | 2.40 -3.56 -0.17 | 0.04 -0.01 0.00 | 0.06 0.00 | -1.68 -1.69", "N8 | -0.81 -3.56 -0.17 | 0.09 0.11 0.02 | 0.06 0.00 | -1.68 -1.67", "N9 | 0.80 -2.65 2.48 | 0.01 0.01 0.03 | 0.07 0.00 | -1.68 -1.69"]}, "curves_in_HSE06": {"columns": "x | Q in u½Å | the cell's energy in eV above its own minimum, of F_N–Mg_Ga(0) | of F_N–Mg_Ga(-1). Brackets mark a point that the curve leaves out, as one charge's electrons are changing their state there or before it, and a dash one that wasn't obtained.", "points": ["-1.44 | -7.30 | 2.617 | (3.686)", "-1.08 | -5.50 | 1.420 | (2.524)", "-0.73 | -3.70 | 0.616 | (1.740)", "-0.36 | -1.83 | 0.144 | (1.222)", "0.00 | 0.00 | 0.000 | (0.850)", "0.20 | 1.02 | 0.044 | 0.640", "0.40 | 2.03 | 0.175 | 0.420", "0.60 | 3.05 | 0.402 | 0.215", "0.80 | 4.07 | 0.735 | 0.061", "1.00 | 5.08 | 1.191 | 0.000", "1.31 | 6.67 | 2.181 | 0.196", "1.53 | 7.79 | 3.099 | 0.637", "1.76 | 8.93 | (4.116) | 1.441", "1.97 | 10.01 | – | 2.655"]}, "host_crystal": {"primitive_cell_Å": ["3.1839 0.0000 0.0000", "-1.5920 2.7574 0.0000", "0.0000 0.0000 5.1846"], "supercell_matrix": [[3, -1, 1], [-2, -3, 2], [1, -2, -2]], "nearest_image_Å": 12.6, "means_over_directions_in_r²SCAN": {"optical_permittivity": 5.43, "static_permittivity": 9.95, "mean_longitudinal_optical_phonon_meV": 91}, "masses_of_one_band_and_valley_in_HSE06": {"electron": {"density_of_states": 0.2, "harmonic_mean": 0.2}, "hole": {"density_of_states": 1.4, "harmonic_mean": 0.51}}}, "notes_on_the_results": {"notes_with_values_in_HSE06_unless_they_name_another_method": ["F_N–Mg_Ga(0) is never the lowest charge (a negative U), by at least 0.22 eV: +1 and -1 are equal at 3.06 eV from the valence band's edge.", "In F_N–Mg_Ga(-1), F has left its site."]}, "run_times": ["HSE06 relaxation and search for lower electronic states in our DFT code, 3 runs (156 atoms): 20 to 32 s each on one H100.", "HSE06 in our DFT code: both charges' relaxations, the points of both curves, and the searches for lower electronic states (156 atoms): 189 s on one H100.", "HSE06 relaxation of the perfect supercell, and band edges in the primitive cell, in our DFT code (156 atoms): 16 s on one H200.", "HSE06 electron–phonon couplings with the band edges in our DFT code (156 atoms): 131 s on one H100.", "DD-r²SCAN in our DFT code: both charges' relaxations, the points of both curves, and the searches for lower electronic states (156 atoms): 245 s on one H100.", "DD-r²SCAN relaxation of the perfect supercell, and band edges in the primitive cell, in our DFT code (156 atoms): 23 s on one H200.", "HISS in our DFT code: both charges' relaxations, the points of both curves, and the searches for lower electronic states (156 atoms): 249 s on one H100.", "HISS relaxation of the perfect supercell, and band edges in the primitive cell, in our DFT code (156 atoms): 27 s on one H200.", "r²SCAN in our DFT code: both charges' relaxations, the points of both curves, and the searches for lower electronic states (156 atoms): 1,022 s on 32 vCPUs (Intel Xeon 6975P-C).", "r²SCAN relaxation of the perfect supercell, and band edges in the primitive cell, in our DFT code (156 atoms): 24 s on 32 vCPUs (AMD EPYC)."]}